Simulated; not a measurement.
{"formula": "Nb3VSe6", "space_group": "P6_322", "property": "surface energy and work function", "of": {"face": "(1 0 -1 0)", "termination": "half a plane of Nb2Se4, with Nb2VSe4 at 1.74 Å beneath it as cut"}, "method": {"name": "r²SCAN on a slab", "program": "dft", "known_error": "In our r²SCAN tests on four faces of Fe and Ni, work functions were 0.25 to 1.0 eV too low, and Fe's mean surface energy matched measurement; other magnets' are untested."}, "notes": ["The slab was started in the crystal's magnetic order, and no other was tried at the face.", "The surface stress is rough: in our test on one face of a metal, it went from 0.8 to 1.9 N/m with the mesh and the thickness.", "The moments are sizes, for each element's outermost atoms, however deep those lie. Each is within a sphere whose radius is about 0.4 of its atom's shortest bond, so a change in that bond at the face changes the value by that alone.", "The cut leaves half of one plane on each side, and a face that ends in a whole plane can have very different values.", "The slab is bare and stoichiometric. A learned potential (PET-OMat) chose its cut and starting positions, from which r²SCAN relaxed it. A reconstruction may have been missed, and no other thickness was tried.", "The remaining notes are on the crystal's structure and ground state.", "Without a U, r²SCAN can turn an insulating sulfide or selenide with moments into a metal, as r²SCAN did GaV₄S₈ in our tests, though most such metals had no gap in HSE06 either.", "r²SCAN can give a metal moments that are too large, or that the real one lacks, and can choose the wrong order."], "caution": "The crystal's structure or ground state is in some doubt; see the notes after the results.", "structure": {"cell": {"a": 6.056, "c": 12.797}, "sites": [["Nb", "2a", 0, 0, 0], ["Nb", "4f", "1/3", "2/3", 0.5001], ["V", "2c", "1/3", "2/3", 0.25], ["Se", "12i", 0.002, 0.3327, 0.8706]], "relaxed_in": "r²SCAN", "starting_structure": "a calculated one from the Materials Project", "slab": {"atoms": 40, "thickness_A": 10.5, "surface_cell": {"a": 6.06, "b": 12.8, "gamma": 90.0}}}, "values": {"surface_energy_J_per_m2": 1.34, "work_function_eV": 4.53, "tensile_surface_stress_averaged_over_directions_N_per_m": 0.0, "outer_atoms_move_out_from_slab_middle_A": {"Se": 0.12, "Nb": -0.37}, "moment_within_spheres_of_topmost_atoms_μB": {"V": 2.11}, "their_moment_within_spheres_in_the_crystal_μB": {"V": 1.97}}, "ground_state": {"method": "r²SCAN", "program": "dft", "energy_above_hull_meV_per_atom": 0, "magnetic_order": "ferromagnetic", "kind_of_order_is_decided_in_this_method": false}, "notes_on_the_results": {"notes": ["The cut breaks 10.3 Nb–Nb (3.50 Å), 10.3 Nb–Se (2.60 to 2.62 Å) and 2.6 V–Se (2.55 Å) bonds per nm², for the two new faces together.", "Another cut of this face gives 1.36 J/m², as the mean of its two sides.", "Another cut of this face gives 1.25 J/m².", "The remaining notes are on the crystal's structure and ground state.", "The magnetic order is undecided, since the lowest states are too close to rank with confidence."]}, "run_times": {"this_property": ["The learned potential PET-OMat, first guess at the structure, which DFT may not use (20 atoms): 15 s on 4 vCPUs (AMD EPYC).", "The learned potential PET-OMat, screening and relaxations of candidate slabs, 3 runs (at most 96 atoms): from 33 s (1 face) to 2.0 min (9 faces) on 16 vCPUs, summing to 3.5 min.", "r²SCAN relaxation in a fixed cell, 7 runs (spin-polarised, cell with vacuum): from 74 s (20 atoms, 36 k-points, 4 steps) to 14 min (60 atoms, 18 k-points, 8 steps) on 16 vCPUs (Intel Xeon), summing to 47 min.", "r²SCAN single point, 11 runs (spin-polarised): from 53 s (20 atoms, 81 k-points, cell with vacuum) to 9.8 min (60 atoms, 36 k-points, cell with vacuum) on 16 vCPUs (Intel Xeon), summing to 55 min.", "Together these used 28 vCPU-hours.", "These runs were for 7 cuts of its faces together."]}}